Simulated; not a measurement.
{"material": "amorphous SiO₂/largely crystalline HfO₂ with an oxide layer of 75% Lu and 25% Ga", "family": "dipole layers between amorphous silica and largely crystalline hafnia", "design": {"dopant": "Ga", "codopant": "Lu", "share": 75}, "added_cations_1e14_per_cm2": {"Ga": 1.81, "Lu": 5.44}, "method": "Learned potentials made this structure. NEP89 quenched the two films, and PET-MAD relaxed them, and then, with every mass set to 25 u, melted the middle of the stack at 5000 K, held it at 3200 K for 4.5 ps, cooled it to 1400 K in 9 ps and then to 100 K, and relaxed it. r²SCAN in our DFT code at 500 eV (PAW, Γ point, dipole correction) then relaxed it for up to 12 steps, towards 0.12 eV/Å. Atoms tagged 0 stayed where the potentials put them, and those tagged 2 moved as one body. The undoped stacks' and crystalline oxides' values were calculated beforehand in our DFT code, with the same PAW files. A threshold shift is the vacuum step of a blank, which is the same stack with a layer of HfO₂, less this stack's.", "check_against_measurements": {"summary": "This method missed its check against measured shifts twice. At first, against the stack with no layer, only three of La, Al, Y, Mg and Sc had the right sign, where four were asked. The blank was brought in after that, and Ti, Ta, Sr and three lanthanides were tried, the last with Y standing in for them in the melt. Differences between layers were then 0.32 V off (root mean square), where 0.25 was allowed and predicting no change gives 0.44. Against the blank, ten of the 11 shifts were too negative, and two of the three measured as positive weren't reproduced. The most negative shift was about twice the largest reported for it, and for the four new elements with negative measured shifts, differences were no better than predicting none. So the check supports a large change's direction, and not its size. Most measured doses are unknown, and two values are inferred from abstracts. The other elements, and the gap, thickness and energy, are unchecked.", "properties": {"threshold shift": {"bar": "missed, with differences between layers 0.32 V off, where 0.25 was allowed and predicting no change gives 0.44, and two of three measured positive shifts not reproduced", "least_change_taken_as_resolved": "0.75 V"}}}, "limits": "There is no silicon channel, gate metal or fixed charge, and the layer was put at the interface by hand. The potentials have no explicit long-range electrostatics. PET-MAD's energies favour large dipoles more than r²SCAN's do, so it probably exaggerates differences between layers. The slab's free faces can set its gap. The melt's height is fixed by an assumed volume for each oxide, which the added thickness mostly repeats.", "zero_of_the_shifts": "The blank only adds HfO₂ to HfO₂, which should shift nothing, yet its vacuum step lies 0.26 ± 0.05 V from that of the stack with no layer, for an unknown cause. So the zero of these shifts is unsure by about that much, and those from the blank were mostly more negative than the measured ones. This layer's mean shift is negative from the blank and positive from the stack with no layer, so the calculation doesn't show which way it moves a threshold.", "cells": 128, "threshold_shift_V": {"mean": -0.138, "standard_error": 0.07}, "added_thickness_angstrom": {"mean": 2.367, "standard_error": 0.023}, "slab_gap_r2SCAN_plus_HSE06_opening_eV": {"mean": 4.945, "standard_error": 0.041}, "energy_per_cation_from_crystalline_oxide_eV": {"mean": 0.207, "standard_error": 0.033}, "single_cells_shifts_V": [-0.27, -1.19, 0.13, -0.97, -0.18, 1.92, -0.86, -0.29, -0.34, -1.1, -0.25, -0.62, -0.15, 0.29, 0.2, -0.15, -0.11, -0.22, -0.68, -0.64, -1.18, -0.22, 0.7, -0.14, -0.95, 1.2, -1.41, -1.29, 1.09, 0.81, 0.56, -1.59, -1.01, -0.52, -1.34, -0.62, -0.65, 0.32, -0.28, -0.41, 0.08, 0.73, -0.32, 0.21, 0.85, -0.06, -0.73, 0.66, 2.61, -0.3, 0.15, -0.09, -1.5, 0.95, 0.39, 0.68, -0.28, 0.78, -0.18, -0.2, 0.13, -1.42, -1.52, -0.16, -0.84, 0.66, 0.33, -0.85, 0.4, 0.38, 0.05, 1.28, 1.19, -0.52, -0.56, -0.59, 0.72, -0.69, -0.48, -1.12, -1.7, -0.03, -0.05, 0.87, 0.67, 0.02, -0.46, -0.06, -0.01, 0.88, -0.59, -0.34, -0.76, 0.57, -0.26, -1.24, -0.53, -0.35, -0.8, -0.21, -0.21, -0.75, 0.23, 0.1, 1.53, -0.7, -0.82, 0.06, -0.24, -2.5, -0.2, -0.21, 1.31, 0.18, -0.51, 0.18, 0.76, 0.07, 0.55, 0.27, -0.34, -0.11, -0.58, 1.22, -1.44, -0.35, 0.34, 0.53], "report": "Means over 128 cells, each ± its standard error. Learned potentials melted, quenched and relaxed them, and r²SCAN relaxed their middles further.\nThreshold shift from the blank: −0.14 ± 0.07 V. Single cells scatter by 0.79 V, with quartiles of −0.62, −0.20 and +0.33 V.\nThat is a dipole of −0.05 ± 0.03 D for each added cation, counted positive where the hafnia's side is positive.\nFrom the stack with no layer, the shift would be +0.13 ± 0.07 V. The check against measurements didn't settle which zero is better. The two zeros give opposite signs here.\nFormal ionic charges on the same atoms, with no electronic screening, would give −0.12 ± 0.30 V from the blank.\nIn 4 of the cells, HSE06 at fixed atoms moves the shift by −0.02 ± 0.02 V. That isn't included.\nNo measured shift was compared for Ga.\nNo measured shift was compared for Lu.\nGa: effective coordination number 4.1, with Ga–O bonds of 1.86 Å. Of its oxygens, 37% also bind Si and 57% Hf. Its depths have a standard deviation of 2.1 Å.\nLu: effective coordination number 5.1, with Lu–O bonds of 2.20 Å. Of its oxygens, 48% also bind Si and 57% Hf. Its depths have a standard deviation of 2.0 Å.\nAgainst the stack with no layer, Si–O–Si bridges change by −3.2 ± 0.2 a cell, and oxygens on just one Si by +6.4 ± 0.4. Against the blank, whose HfO₂ itself opens about two bridges, they change by −1.1 ± 0.2 and +2.3 ± 0.4.\nThickness added to the stack with no layer: +2.37 ± 0.02 Å. The melt was held 2.41 Å taller, by an assumed 33.2 Å³ for each added cation with its oxygen, so this thickness mostly repeats an input.\nGap of the whole slab: 4.94 ± 0.04 eV, against 5.09 in the blank. It is r²SCAN's mean of 3.89 eV, plus the 1.06 eV that HSE06 adds in 4 of the cells.\nIn r²SCAN the highest filled state lies 92% on O, with 25% in the two unmelted outer layers. In r²SCAN the lowest empty state lies 47% on O, 43% on Hf, with 55% in the two unmelted outer layers. A state's shares are as our DFT code divides it among the atoms, and another division would give other shares.\nEnergy to take in a cation from Ga₂O₃ (space group 12, relaxed in r²SCAN in VASP) and Lu₂O₃ (space group 206, relaxed in r²SCAN in VASP): +0.21 ± 0.03 eV. It includes what the fast quench leaves in the glass.\nr²SCAN's root mean square force on the melted atoms was 0.19 eV/Å before it relaxed them. The largest force left in a cell has a median of 0.11 eV/Å, and is at most 3.05.", "run_times": ["melt and quench of 2 cells with the learned potential PET-MAD, 64 runs (164 atoms): 2,304 to 6,166 s each on 4 vCPUs (AMD EPYC, Intel Xeon).", "r²SCAN relaxation in our DFT code, 128 runs (164 atoms): 111 to 1,505 s each on 16 vCPUs (AMD EPYC, Intel Xeon).", "HSE06 single point in our DFT code, 4 runs (164 atoms): 470 to 1,416 s each on 16 vCPUs (AMD EPYC, Intel Xeon)."]}